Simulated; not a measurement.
{"formula": "Y2Pt2Zn15", "space_group": "R-3m", "property": "plasma frequency and Fermi velocity", "method": {"name": "r²SCAN", "program": "The DFT code and BoltzTraP2 26.3.1", "known_error": "In our tests on 28 metals, its plasma frequencies missed the measured ones by 13% in the median and were mostly too high, most of all in the magnets Fe and FeSn, at 1.7 and 2.6 times the measured."}, "notes": ["BoltzTraP2 interpolated the bands from 3984 irreducible k-points. The sums over the Fermi surface are at 300 K, without spin–orbit coupling. The plasma frequency is Drude's, unscreened. All electrons are taken to have one mean free path λ, which isn't calculated. Correlations that make electrons heavier are left out."], "values": {"plasma_frequency_eV": 4.22, "rms_fermi_velocity_1e5_m_per_s": 5.53, "resistivity_times_mean_free_path_1e-16_ohm_m2": 16.4, "lowest_plasma_frequency_eV": 3.87, "highest_plasma_frequency_eV": 4.85, "resistivity_times_mean_free_path_along_best_axis_1e-16_ohm_m2": 12.8, "resistivity_times_mean_free_path_along_worst_axis_1e-16_ohm_m2": 19.2}, "structure": {"cell": {"a": 8.891, "c": 12.952}, "sites": [["Y", "6c", 0, 0, 0.338], ["Pt", "6c", 0, 0, 0.1131], ["Zn", "9d", 0.5, 0, 0.5], ["Zn", "18f", 0.2864, 0, 0], ["Zn", "18h", 0.1635, 0.8365, 0.4855]], "relaxed_in": "r²SCAN", "starting_structure": "a calculated one from the Alexandria database"}, "ground_state": {"method": "r²SCAN", "program": "dft", "energy_above_hull_meV_per_atom": 26, "magnetic_order": "none"}, "notes_on_the_results": {"notes": ["The plasma frequency is 3.87 eV in the ab plane and 4.85 along c, with a root mean square of 4.22. On their own k-mesh, these sums have 0.35 states per eV and atom at the Fermi level.", "The resistivity times λ is 19.2 × 10⁻¹⁶ Ω m² in the ab plane and 12.8 along c, with a harmonic mean of 16.4."]}, "run_times": {"this_property": ["r²SCAN single point with band energies, 14 runs (19 atoms, 175 k-points): from 12 s (bands at 44 k-points) to 1.8 min (bands at 1,328 k-points) on 16 vCPUs, summing to 12 min.", "BoltzTraP2, band interpolation and Boltzmann transport, 5 runs (19 atoms, 6 bands): from 4 s (98 irreducible k-points) to 19 s (1,572 irreducible k-points) on 4 vCPUs (AMD EPYC), summing to 41 s.", "BoltzTraP2, band interpolation and Boltzmann transport (19 atoms, 6 bands, 3,984 irreducible k-points): 62 s on 32 vCPUs (AMD EPYC).", "Together these used 3.8 vCPU-hours."]}}